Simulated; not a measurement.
{"formula": "SrNi2Ti2O7", "space_group": "Fmm2", "property": "band gap", "method": {"name": "HSE06, without phonons or spin–orbit coupling", "program": "dft", "known_error": "In our tests on 44 magnetic insulators of 3d metals, HSE06 missed the measured gap, mostly an edge of absorption, by 0.7 eV on average, and was usually too wide."}, "notes": ["Whether the gap is direct is judged in the zone of the magnetic cell, which is twice as large as the crystal's primitive cell and folds its bands.", "Excitations within a partly filled d shell can absorb light far below this gap.", "The remaining notes are on the crystal's structure and ground state.", "r²SCAN+U can choose the wrong magnetic order, or give one to a crystal that really has none."], "structure": {"cell": {"a": 5.697, "b": 16.204, "c": 5.732}, "sites": [["Sr", "4a", 0, 0, 0], ["Ni", "8b", 0.25, 0.25, 0.2183], ["Ti", "8c", 0, 0.1161, 0.5056], ["O", "4a", 0, 0, 0.4599], ["O", "8c", 0, 0.237, 0.466], ["O", "16e", 0.2455, 0.1174, 0.7187]], "relaxed_in": "r²SCAN+U (U = 2.4 eV on Ni and 1.4 eV on Ti)", "starting_structure": "a calculated one from the Alexandria database"}, "values": {"band_gap_eV": 3.88, "gap_type": "indirect", "least_direct_gap_eV": 4.09, "sizes_of_the_largest_moments_within_atomic_spheres_μB": {"Ni": 1.67}}, "ground_state": {"method": "r²SCAN+U", "program": "dft", "energy_above_hull_meV_per_atom": 45, "band_gap_eV": 2.97, "magnetic_order": "antiferromagnetic"}, "notes_on_the_results": {"notes": ["The remaining notes are on the crystal's structure and ground state.", "The crystal's relaxation began in space group Imm2 with 12 atoms in the primitive cell, and didn't keep that symmetry."]}, "run_times": {"this_property": ["HSE06 single point with band energies (24 atoms, 32 k-points, bands at 5 k-points, spin-polarised): 1.7 min on 16 vCPUs (AMD EPYC)."]}}